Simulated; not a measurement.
{"formula": "KNbPdTe3", "space_group": "P2_1/m", "property": "band gap", "method": {"name": "HSE06, without phonons or spin–orbit coupling, but for the values that name the coupling", "program": "dft", "known_error": "In our tests HSE06 closed several narrow gaps, of up to 0.3 eV, and an optical one of 0.75 eV. A zero can also be false where the real crystal has a lower symmetry."}, "notes": ["The calculation keeps the crystal's symmetry, so it could miss a gap that needs orbitals or charges to order, or atoms to pair."], "caution": "The crystal's structure or ground state is in some doubt; see the notes after the results.", "values": {"band_gap_eV": 0.0, "band_gap_with_spin_orbit_eV": 0.0}, "structure": {"cell": {"a": 8.687, "b": 3.936, "c": 10.664, "beta": 114.15}, "sites": [["K", "2e", 0.0178, 0.25, 0.2912], ["Pd", "2e", 0.5328, 0.25, 0.6137], ["Nb", "2e", 0.4639, 0.25, 0.1815], ["Te", "2e", 0.3319, 0.25, 0.8807], ["Te", "2e", 0.7001, 0.25, 0.4422], ["Te", "2e", 0.7818, 0.25, 0.8636]], "relaxed_in": "r²SCAN+rVV10", "starting_structure": "a calculated one from the Open Quantum Materials Database"}, "ground_state": {"method": "r²SCAN+rVV10", "program": "dft", "energy_above_hull_meV_per_atom": 0, "band_gap_eV": 0.0, "band_gap_with_spin_orbit_eV": 0.0, "magnetic_order": "none"}, "notes_on_the_results": {"notes": ["The bands touch, cross or nearly do, so any gap is under 0.05 eV.", "The band edges aren't followed once the gap has closed, so how far the bands overlap or have crossed is unknown.", "When HSE06 is made self-consistent with spin–orbit coupling, any gap is still under 0.05 eV.", "The remaining notes are on the crystal's structure and ground state.", "The ground state's bands, in r²SCAN+rVV10, touch or overlap only slightly, and that functional can close a real gap."]}, "run_times": {"this_property": ["HSE06 single point with band energies (12 atoms, 48 k-points, bands at 4 k-points): 5.1 min on 16 vCPUs (AMD EPYC).", "HSE06 single point (12 atoms, 48 k-points): 3.8 min on 16 vCPUs (AMD EPYC).", "HSE06+SOC single point with band energies (12 atoms, 48 k-points, bands at 1 k-point): 31 min on 32 vCPUs (AMD EPYC).", "Together these used 19 vCPU-hours."]}}